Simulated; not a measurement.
{"formula": "YNi4ZnGa2", "space_group": "R-3m", "property": "optical response and colour of a metal", "method": {"name": "r²SCAN", "program": "dft", "known_error": "In our tests on 21 metals, its reflectance near 633 nm missed the measured one by 4 percentage points in the median, but by 19 to 28 in copper, TiN and AuAl₂, and in an earlier test by 38 in VN."}, "notes": ["The spectrum is that of independent particles, without local fields or spin–orbit coupling. The free electrons' damping isn't calculated, but taken as 0.1 eV. The transitions between bands are smeared by 0.1 eV, and their lifetimes, which would smooth peaks and dips, are left out.", "A reflectance is a flat surface's at normal incidence, and the colour is that of its mirror reflection in daylight. They and ε are means over polarisations. The film is free-standing and has that mean ε, and the sunlight is AM1.5G. The sphere is far smaller than the wavelength, and a value for a range is a mean over photon energy.", "The lowest plasmon is taken as the first energy at which ε₁ rises through zero with an ε₂ under 2, or under 5 if that zero is sharp. The strongest peak of energy loss can lie far higher. Over 8 eV ε₁ often grazes zero, so the plasmon can be many eV wide, and another zero could have counted. Its energy hasn't been tested against measurement."], "values": {"unscreened_plasma_energy_of_free_electrons_eV": 4.82, "least_unscreened_plasma_energy_over_polarisations_eV": 3.78, "polarisation_of_plasmon_and_onset": "across c", "lowest_plasmon_eV": 14.46, "interband_onset_eV": null, "reflectance_percent": {"450 nm": 52, "550 nm": 58, "633 nm": 61, "650 nm": 62}, "permittivity_at_633_nm": {"ε1": -7.8, "ε2": 14}, "interband_ε2": {"0.5 eV": 125, "0.75 eV": 50, "1 eV": 28, "1.25 eV": 27, "1.5 eV": 19, "2 eV": 14, "3 eV": 7.5, "5 eV": 6.6}, "plasmonic_quality_−ε1/ε2_at_633_nm": 0.54, "colour_CIELAB": {"L*": 81, "a*": 0, "b*": 7, "C*": 7}, "sunlight_absorbed_by_an_opaque_piece_percent": 34, "daylight_through_a_10_nm_film_percent": 32, "width_of_hyperbolic_range_eV": 0.0, "absorption_of_a_small_sphere_in_water_um2_per_um3": {"400 to 700 nm": 25, "700 to 1350 nm": 4.8}, "mean_interband_ε2_from_800_to_2500_nm": 43}, "structure": {"cell": {"a": 4.013, "c": 24.38}, "sites": [["Y", "3a", 0, 0, 0], ["Ni", "6c", 0, 0, 0.1317], ["Ni", "6c", 0, 0, 0.4053], ["Zn", "3b", 0, 0, 0.5], ["Ga", "6c", 0, 0, 0.2402]], "relaxed_in": "r²SCAN", "starting_structure": "a calculated one from the Alexandria database"}, "ground_state": {"method": "r²SCAN", "program": "dft", "energy_above_hull_meV_per_atom": 92, "magnetic_order": "none"}, "notes_on_the_results": {"notes": ["The free electrons' plasma energy is 4.82 eV (5.3 across c and 3.8 along c). The plasmon is given for light polarised across c, where the crystal conducts best. That polarisation's ε₁ first rises through zero at 3.44 eV, but with an ε₂ of 7.5 that is too damped to count as a plasmon. The lowest zero that is sharp, or has little loss, is the plasmon at 14.46 eV.", "For light polarised across c, the ε₂ of the transitions between bands is already over 1 at 0.3 eV, the lowest energy that is looked at, so no onset is given. A clear window, in which it stays under 1 just above the plasmon, is looked for only where the plasmon lies under 5 eV.", "At 633 nm, depending on the polarisation, it reflects 60% across c and 64% along c, a contrast of 4 points.", "The absorption of a small sphere of it in water has no strong, clear peak between 0.5 and 5 eV, but rises to 57 μm² per μm³ by 5 eV. The sphere's plasmon needs ε₁ near −3.5 and a small ε₂.", "From 3.98 eV to 4.83 eV, ε₁ is negative for one polarisation and positive for another, and that is the widest of several such stretches. But to count as hyperbolic it has to be larger in size than ε₂ in both, and no such range is 0.05 eV wide. Within that stretch it comes nearest at 4.44 eV, where ε is −0.99 + 7.1i across c and 2.1 + 5.8i along c."]}, "run_times": {"this_property": ["r²SCAN single point with independent-particle optics (8 atoms, 578 k-points, 289-point k-mesh for the optics, 123 bands, k·p interpolation between the k-points): 62 s on 4 vCPUs (AMD EPYC)."]}}